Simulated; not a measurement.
{"formula": "Zr3Pd4Bi2Sb2", "space_group": "I-42m", "property": "orbital make-up of the electronic states", "method": {"name": "r²SCAN, with Löwdin's projections of the states", "program": "our DFT code", "known_error": "In our tests on 61 crystals, our DFT code and VASP agreed within 0.05 eV on a centre and 1 point on a share nine times in ten, but another choice of orbitals often changes a share by 10 to 60% of itself, and typically moves a centre by 0.1 eV, or by 0.3 for an early metal's d and 0.7 for a metal's p."}, "notes": ["Our DFT code projects the states on free atoms' orbitals, made orthogonal by Löwdin's method, and our own script averages over energy, so counts and shares are approximate.", "A shell's centre is the mean energy of the middle 80% of its filled states, over all its element's atoms, and its marks are the means around their 10% and 90% points. Its count includes its share of the bonds, so a formally empty shell has one too.", "Energies are from the valence-band top, and states are counted down to −12 eV, or −17 for Zr 4d, Bi 6s, Bi 6p, Sb 5s and Sb 5p. A shell may have gaps between its marks, so its centre is a mean and needn't be a level. Weight in a distant band can pull a mark far out, and the centre too.", "The shares of the highest filled and the lowest empty state are means over any states that are degenerate with them. Those within 0.3 eV can differ, since a flatter band nearby can outweigh that state.", "The rest of the states lies in shells that aren't named, such as most elements' outer s, or in no orbital, as between the atoms. Most metals' empty p shells aren't projected on, so their neighbours' counts and shares take in part of that weight.", "These states are calculated without spin–orbit coupling, which would split Bi 6p and Sb 5p."], "caution": "The crystal's structure or ground state is in some doubt; see the notes after the results.", "values": {"filled_shells": {"Zr 4d": {"electrons_per_atom": 2.9, "centre_eV": -2.26, "lower_mark_eV": -5.5, "upper_mark_eV": -0.4}, "Pd 4d": {"electrons_per_atom": 9.2, "centre_eV": -3.66, "lower_mark_eV": -4.7, "upper_mark_eV": -2.2}, "Bi 6s": {"electrons_per_atom": 1.7, "centre_eV": -11.32, "lower_mark_eV": -11.6, "upper_mark_eV": -6.8}, "Bi 6p": {"electrons_per_atom": 3.6, "centre_eV": -2.91, "lower_mark_eV": -5.0, "upper_mark_eV": -0.7}, "Sb 5s": {"electrons_per_atom": 1.6, "centre_eV": -9.48, "lower_mark_eV": -9.9, "upper_mark_eV": -5.4}, "Sb 5p": {"electrons_per_atom": 3.7, "centre_eV": -2.61, "lower_mark_eV": -5.0, "upper_mark_eV": -0.6}}, "shares_within_0.3_eV_of_the_valence_band_top_percent": {"Zr 4d": 55, "Sb 5p": 21, "Bi 6p": 9, "Pd 4d": 8, "the rest": 6}, "shares_within_0.3_eV_of_the_conduction_band_bottom_percent": {"Zr 4d": 54, "Pd 4d": 20, "Bi 6p": 11, "Sb 5p": 8, "Sb 5s": 1, "Bi 6s": 1, "the rest": 6}, "shares_of_the_highest_filled_state_percent": {"Zr 4d": 73, "Sb 5p": 12, "Pd 4d": 10, "the rest": 4}, "shares_of_the_lowest_empty_state_percent": {"Zr 4d": 39, "Pd 4d": 23, "Bi 6p": 19, "Sb 5s": 8, "Bi 6s": 2, "the rest": 10}}, "structure": {"cell": {"a": 6.44, "c": 12.498}, "sites": [["Zr", "2a", 0, 0, 0], ["Zr", "4d", 0, 0.5, 0.25], ["Pd", "8i", 0.2362, 0.2362, 0.1255], ["Bi", "4e", 0, 0, 0.2669], ["Sb", "4c", 0, 0.5, 0]], "relaxed_in": "r²SCAN", "starting_structure": "a calculated one from the Open Quantum Materials Database"}, "ground_state": {"method": "r²SCAN", "program": "our DFT code", "energy_above_hull_meV_per_atom": 10, "magnetic_order": "none"}, "notes_on_the_results": {"notes": ["The remaining notes are on the crystal's structure and ground state.", "Without spin–orbit coupling, a narrow gap in r²SCAN of a compound of Sb, Te, Hg or Tl can be too wide as well as too narrow."]}, "run_times": {"this_property": ["Our DFT code, r²SCAN single point with density of states (11 atoms, 5×5×5 k-mesh, 10×10×10 k-mesh for the density of states): 33 s on 16 vCPUs (AMD EPYC)."]}}